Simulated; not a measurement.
{"formula": "K3USb2Se6", "space_group": "C2/m", "property": "refractive index and optical absorption", "method": {"name": "r²SCAN+rVV10 by independent particles, moved to HSE06's gap, without excitons, local fields, phonons or spin–orbit coupling", "program": "dft", "known_error": "In our test on PbTe, whose gap spin–orbit coupling nearly closes, this method falsely made it a solar cell of 28% efficiency."}, "notes": ["Spin–orbit coupling, which is left out, splits a partly filled f shell, and may change the gap and this spectrum markedly.", "The onsets share the error of HSE06's gap. We have no test on such magnets, and in our tests on four magnetic dioxides of actinides HSE06 missed the measured gap by 0.3 eV on average.", "The remaining notes are on the crystal's structure and ground state.", "A partly filled 5f shell has several states in r²SCAN, and a calculation can end in one that is up to 0.1 eV per atom above the lowest, with another gap and another ranking of the magnetic orders.", "The ground state's moments on uranium are the spins alone, without the orbital moments that spin–orbit coupling brings. The real moments on uranium, and their order, may be quite different, or they may vanish.", "r²SCAN puts the filled 5f levels of uranium too high and the empty ones too low, so the real gap may be much wider than r²SCAN's.", "The ground state's band edges weren't searched for again with spin–orbit coupling, so its gap with that may be too wide. The ground state's two gaps alone don't show whether spin–orbit coupling has inverted the bands.", "With spin–orbit coupling a gap in r²SCAN+rVV10 is usually too narrow, unless the bands are inverted, so it needn't be nearer the real one than the gap without.", "r²SCAN+rVV10 can choose the wrong magnetic order, or give one to a crystal that really has none."], "caution": "Some of these results are doubtful; see the notes after them.", "values": {"refractive_index_at_long_wavelengths": 2.84, "electronic_permittivity": 8.08, "refractive_index_at_589_nm": 2.8, "refractive_index_at_589_nm_by_polarisation": {"at 53° from a": 2.75, "at 30° from c": 2.77, "at 35° from b": 2.89}, "birefringence_at_long_wavelengths": 0.463, "birefringence_at_589_nm": 0.143, "abbe_number": null, "onset_of_direct_absorption_at_1_per_μm_eV": 1.35, "onset_above_band_gap_eV": 0.26, "onset_of_direct_absorption_at_10_per_μm_eV": 1.6, "direct_absorption_at_589_nm_per_μm": 9.4, "efficiency_of_an_ideal_solar_cell_0.5_μm_thick_by_direct_absorption_percent": 26.0}, "structure": {"cell": {"a": 7.36, "b": 12.748, "c": 7.933, "beta": 108.02}, "sites": [["K", "2a", 0, 0, 0], ["K", "4g", 0, 0.3328, 0], ["U", "2d", 0, 0.5, 0.5], ["Sb", "4h", 0, 0.1667, 0.5], ["Se", "4i", 0.2327, 0, 0.7106], ["Se", "8j", 0.2389, 0.3312, 0.7102]], "relaxed_in": "r²SCAN+rVV10", "starting_structure": "a calculated one from the Alexandria database"}, "ground_state": {"method": "r²SCAN+rVV10", "program": "dft", "energy_above_hull_meV_per_atom": 42, "magnetic_order": "antiferromagnetic"}, "notes_on_the_results": {"notes": ["Spin–orbit coupling takes much of r²SCAN+rVV10's gap, so this spectrum, which lacks it, may be far from the real one.", "Every transition is moved up by 0.78 eV, which makes the least direct gap 1.09 eV, as in HSE06. That is also its band gap.", "The transition across r²SCAN+rVV10's least direct gap is forbidden or nearly so: its Kane energy 2|p|²/m is under 0.01 eV. The first transition at that point whose mean Kane energy is 1 eV or more lies 2.08 eV higher.", "Some polarisation reaches 1 per μm at 1.31 eV, and at 2.33 eV all of them do, a spread of 1.01 eV. The first polarisation lies at 10° from b and the last perpendicular to the ab plane, 89° apart.", "Up to 8 eV, the mean ε₂, smoothed by 0.1 eV, has peaks of 3.1 at 1.6 eV, 7.1 at 3.3 eV and 15 at 4.7 eV.", "Light of 589 nm lies above the direct gap, so the index there is the real part of a complex one, which we haven't tested and which can change fast with the wavelength. The mean index rises by 0.0642 from 656 to 486 nm, for an Abbe number of 27.9, which doesn't count, since the crystal absorbs at or near those wavelengths.", "Sunlight (AM1.5G) offers 44.4 mA/cm² above the band gap of 1.09 eV, of which a film 500 nm thick on a mirror, with no reflection at its front, absorbs 35.7. With only the radiative loss of a perfect absorber with that gap, a film's efficiency would be 26.0%. That is as uncertain as the absorption near the edge.", "The shift exceeds the gap that it corrects, so the strength of the absorption near the edge is uncertain. Where that absorption is strong, the index is uncertain too, even at long wavelengths. In a magnet one shift for all transitions is crude, and those within an ion's own shell, which colour many such crystals, are missing. With uranium, spin–orbit coupling could lower the edge by anything from almost nothing to about 1.2 eV, and no value from this spectrum is corrected for that. If p, d or f levels of uranium and Sb form a band edge, spin–orbit coupling mixes them, which can brighten a weak or forbidden transition, though not one that parity forbids, and can shrink the spread between polarisations. r²SCAN+rVV10 misplaces the f levels of uranium, so the transitions from or to them are unreliable."]}, "run_times": {"this_property": ["HSE06 single point with band energies, 2 runs (24 atoms, 12 k-points, bands at 7 k-points, spin-polarised): 9.5 to 12 min each on 32 vCPUs (AMD EPYC).", "PBEsol+U single point, 2 runs (24 atoms, 4 k-points, spin-polarised): 11 s to 2.6 min each on 4 vCPUs (AMD EPYC).", "PBEsol+U search for the lowest filling of the orbitals (24 atoms, 4 k-points, spin-polarised, light settings): 3.0 min on 4 vCPUs (AMD EPYC).", "r²SCAN+rVV10 single point with independent-particle optics, with its SCF unconverged, 3 runs (24 atoms, 75 k-points, spin-polarised): from 4.8 min (1 k-point for the optics, 55 empty bands) to 12 min (148 empty bands) on 16 vCPUs (AMD EPYC), summing to 23 min.", "r²SCAN+rVV10 single point with independent-particle optics, 2 runs (24 atoms, 75 k-points, spin-polarised): 7.5 min (1 k-point for the optics, 55 empty bands) and 47 min (148 empty bands, k·p interpolation between the k-points) on 32 vCPUs (AMD EPYC).", "Together these used 47 vCPU-hours."]}}